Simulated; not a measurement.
{"formula": "LaPSe4", "space_group": "P2_1/m", "property": "large polarons", "method": {"name": "r²SCAN+rVV10, by Fröhlich's model and Feynman's solution of it, from the band masses, the Born charges and the vibrations at Γ, with the response to a field in r²SCAN", "program": "dft", "known_error": "In our tests on six simple semiconductors and halides, the electrons' coupling lay within 20% of the value that follows from measurements in five (listed by Devreese, arXiv:cond-mat/0004497) and was half of it in CuCl (whose measured phonon we took from memory), and holes, edges of d or f bands and compounds of Pb, Bi or Po weren't tested."}, "notes": ["The remaining notes are on the crystal's structure and ground state.", "The gap in r²SCAN+rVV10 is typically 20 to 30% too narrow, by our tests."], "caution": "Some of these results are doubtful; see the notes after them.", "values": {"electron_frohlich_coupling": null, "electron_polaron_binding_meV": null, "electron_polaron_mass_m_e": null, "hole_frohlich_coupling": null, "hole_polaron_binding_meV": null, "hole_polaron_mass_m_e": null, "mean_longitudinal_polar_phonon_meV": null}, "structure": {"cell": {"a": 6.877, "b": 6.819, "c": 7.355, "beta": 93.87}, "sites": [["La", "2e", 0.2149, 0.25, 0.435], ["P", "2e", 0.705, 0.25, 0.2842], ["Se", "2e", 0.4435, 0.25, 0.1047], ["Se", "2e", 0.6469, 0.25, 0.5808], ["Se", "4f", 0.1039, 0.0037, 0.7639]], "relaxed_in": "r²SCAN+rVV10", "starting_structure": "a calculated one from the Open Quantum Materials Database"}, "ground_state": {"method": "r²SCAN+rVV10", "program": "dft", "energy_above_hull_meV_per_atom": 37, "magnetic_order": "none"}, "notes_on_the_results": {"notes": ["A vibration at Γ is imaginary, at 32i cm⁻¹, so the crystal would distort. That vibration's kinetic energy is 71% Se and 28% La. The model can't be solved with that vibration. ε∞, which doesn't depend on the vibrations, is 6.00.", "The remaining notes are on the crystal's structure and ground state.", "The crystal's relaxation began in space group P-1 with 12 atoms in the primitive cell, and ended within 0.03 Å of the higher symmetry of space group P2_1/m.", "The crystal lies 37 meV per atom above another structure of this formula, one built by analogy with a form of LaPS₄, in space group I4_1/acd."]}, "run_times": {"this_property": ["r²SCAN+rVV10 finite-difference Γ-point phonons with their ground state (12 atoms, 48 k-points): 11 s on one H100 GPU.", "r²SCAN DFPT permittivity and Born charges with their ground state (12 atoms, 48 k-points, further k-points of its own for the field's response): 7.1 min on 4 vCPUs (Intel Xeon 6975P-C).", "r²SCAN+rVV10 single point with band energies, 6 runs (12 atoms, 36 k-points): from 7 s (bands at 15 k-points) to 80 s (bands at 189 k-points) on 4 vCPUs, summing to 3.4 min.", "Together these used 42 vCPU-minutes and 11 s of an H100."]}}